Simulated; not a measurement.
{"fragment": "CH2CCH", "formula": "C3H3", "face": "TiN(100)", "about": "Part of a network of reactions for the thermal atomic layer deposition of TiN on itself. The slab was cut from the crystal at rev-vdW-DF2's lattice (a = 4.230 Å), and is 6.4 Å thick, with its lowest 50% of atoms held and N and Ti outermost. In rev-vdW-DF2 it had the lowest surface energy of 6 endings with the film's own formula, of 6 low-index faces that aren't polar, each in its smallest cell. In rev-vdW-DF2's tests of this slab with Cl, CO and an adatom, a finer k-mesh than the energies' moved an energy of adsorption by up to 0.03 eV (1.4%), a wider cell (where the site was the same) by 0.010 eV (0.5%), and more held layers by 0.12 eV (6.2%), where the percentages are of those energies' mean size. Its low work function can bring the program's warning of density in the vacuum, but 7.5 Å more vacuum moved the energies of NH₃, NH₂ and Br by under 0.001 eV (0.1% of their binding). Vibrations are taken on a rigid slab, so by the reduced mass the stretch of a bond to one of its N, other than H's, can be a quarter or more too low.", "method": "Plane-wave PAW DFT. rev-vdW-DF2 made the structures and vibrations, from starts that learned potentials proposed, and r²SCAN+rVV10, optB88-vdW and RPBE are single points on those structures. optB88-vdW is close kin to rev-vdW-DF2, so their agreement shows little, and RPBE has no dispersion, so it binds large fragments too weakly. A star marks what is adsorbed. Each fragment is alone in its cell on a clean face, where a film that grows is crowded and rough. Energies are electronic, with no zero-point energy unless they say so. The slab is Ti48N48, with its lowest 48 atoms held, in a cell of 1.07 nm² by 22.5 Å, with a dipole correction. Its k-mesh is 2×2 shifted for structures and 3×3 for energies, which are extrapolated from a Gaussian smearing of 0.2 eV. Each energy had a search for lower electronic states. rev-vdW-DF2's also tested for a magnet, and the other methods have spin only where it found one. Free molecules and solids were relaxed in rev-vdW-DF2 too, in cells and meshes of their own, and each method has one cutoff for them and the slab. Atoms count as bonded within 1.22 times the sum of their covalent radii plus 0.1 Å, and hollows of different stacking aren't told apart. Wavenumbers are with the slab held still, so by the reduced mass the stretch of a bond to one of its atoms is too low, by up to about half where that atom is much the lighter.", "search": "The learned potential PET-MAD relaxed 112 starts, which were made by docking it at random sites. It then tried 64 changes to the lowest. Another learned potential relaxed 144 more starts. DFT relaxed 2 of the proposed structures.", "known_errors": ["Against 9 binding energies of H, O and small molecules on Ru, Rh and Ir, derived from measurements, the mean absolute error was 0.33 eV (29% of the mean size) in rev-vdW-DF2, 0.49 (43%) in r²SCAN+rVV10, 0.33 (29%) in optB88-vdW and 0.29 (25%) in RPBE. In rev-vdW-DF2, all of them were too strong. RPBE's error is mostly that of NH₃ and two alkanes, which it binds too weakly or not at all. In rev-vdW-DF2, 7 differences between them of over 0.2 eV (0.61 on average) were 25% off, and 100% had the right sign. So rev-vdW-DF2 missed our pass mark (0.2 eV and 25%, with differences under 50% off and 85% right in sign). Trends between faces are barely tested. No measured case had a halogen, a precursor or a large ligand, or was on Mo or a compound.", "A random 75 early fragments were searched again, about three times as hard and from another seed. In rev-vdW-DF2 that found a state over 0.1 eV lower (3% of a mean formation energy) in 6 of them, by at most 0.8 eV. The larger ones among them had had about 50 to 65 starts on PET-MAD, where later ones have 112."], "formation_energy_eV": {"reaction": "3 CH4(g) → CH2CCH* + 4.5 H2(g)", "rev-vdW-DF2": 4.12, "r²SCAN+rVV10": 4.38, "optB88-vdW": 3.94, "RPBE": 4.94, "range": "1.00 eV, 23% of their mean size (0.44 eV without RPBE)", "signs": "agree"}, "in_rev-vdW-DF2": {"bonded": "C to 1 Ti (×2)", "bonds_to_the_slab_Å": {"C1–Ti(s)": [2.27], "C4–Ti(s)": [2.47]}, "own_bonds_Å": {"C1–H2": 1.09, "C1–C3": 1.27, "C3–C4": 1.36, "C4–H5": 1.09, "C4–H6": 1.09}, "bader_charge_e": -0.6, "bader_charges_e": {"C1": -0.18, "H2": 0.07, "C3": -0.38, "C4": -0.16, "H5": 0.03, "H6": 0.03}, "work_function_eV": {"clean": 3.17, "with_it": 3.48}, "d_band_centre_of_the_bonded_atoms_when_clean_eV": 0.79, "largest_move_of_a_slab_atom_Å": 0.16, "wavenumbers_cm-1": "104 123 137 222 302 350 442 534 692 762 836 1003 1081 1401 1884 2996 3061 3124", "poses_and_their_eV_above_it_on_the_structures_mesh": [["C to 1 Ti (×2)", 0.0], ["C to 1 Ti", 0.4]], "structure_Å": "C1 0.00 0.00 2.27; H2 -0.67 0.44 3.01; C3 1.05 -0.70 2.48; C4 2.18 -1.45 2.43; H5 2.12 -2.52 2.67; H6 3.14 -0.98 2.67; Ti(s) -0.19 0.13 0.01; Ti(s) 2.30 -1.53 -0.03"}, "run_times": ["a search for a fragment's poses with the learned potential PET-MAD (102 atoms): 682 s on 16 vCPUs (Intel Xeon).", "relaxations with a learned potential, and not DFT (102 atoms): 19 s on one shared H100.", "rev-vdW-DF2 relaxation of a slab, 3 runs (96 to 102 atoms): 72 to 207 s each on 16 vCPUs (AMD EPYC, Intel Xeon).", "rev-vdW-DF2 single point on a slab, with a search for lower electronic states, 3 runs (96 to 102 atoms): 50 to 362 s each on 16 vCPUs (AMD EPYC, Intel Xeon).", "r²SCAN+rVV10 single point on a slab, with a search for lower electronic states, 2 runs (96 to 102 atoms): 131 to 469 s each on 16 vCPUs (AMD EPYC, Intel Xeon).", "optB88-vdW single point on a slab, with a search for lower electronic states, 2 runs (96 to 102 atoms): 105 to 178 s each on 16 vCPUs (Intel Xeon).", "RPBE single point on a slab, with a search for lower electronic states, 2 runs (96 to 102 atoms): 47 to 83 s each on 16 vCPUs (Intel Xeon).", "rev-vdW-DF2 force constants of an adsorbate by finite differences in the DFT code (102 atoms): 403 s on 16 vCPUs (AMD EPYC)."]}